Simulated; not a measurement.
{"fragment": "CH2C(O)O", "formula": "C2H2O2", "face": "Co(0001)", "about": "Part of a network of reactions for the thermal atomic layer deposition of Co on itself. The slab was cut from the crystal at rev-vdW-DF2's lattice (a = 2.478, c = 4.003 Å), and is 6.0 Å thick, with its lowest 50% of atoms held. It's a magnet in rev-vdW-DF2, with up to 1.7 μB on an atom, and the learned potentials that proposed its structures take no spin. In rev-vdW-DF2's tests of this slab with Cl, CO and an adatom, a finer k-mesh than the energies' moved an energy of adsorption by up to 0.02 eV (1.2%), a wider cell (where the site was the same) by 0.01 eV (0.7%), and more held layers by 0.02 eV (0.9%), where the percentages are of those energies' mean size. r²SCAN+rVV10 makes the clean slab a stronger magnet than rev-vdW-DF2 does (1.80 μB an atom against 1.67), and can stand apart on it: counted from CH₄ and H₂, it puts a C atom 0.67 eV higher, against at most 0.13 on the pure metals without spin.", "method": "Plane-wave PAW DFT. rev-vdW-DF2 made the structures and vibrations, from starts that learned potentials proposed, and r²SCAN+rVV10, optB88-vdW and RPBE are single points on those structures. optB88-vdW is close kin to rev-vdW-DF2, so their agreement shows little, and RPBE has no dispersion, so it binds large fragments too weakly. A star marks what is adsorbed. Each fragment is alone in its cell on a clean face, where a film that grows is crowded and rough. Energies are electronic, with no zero-point energy unless they say so. The slab is Co64, with its lowest 32 atoms held, in a cell of 0.85 nm² by 22.5 Å, with a dipole correction. Its k-mesh is 2×2 shifted for structures and 3×3 shifted for energies, which are extrapolated from a Gaussian smearing of 0.2 eV. Each energy had a search for lower electronic states. rev-vdW-DF2's also tested for a magnet, and the other methods have spin only where it found one. Free molecules and solids were relaxed in rev-vdW-DF2 too, in cells and meshes of their own, and each method has one cutoff for them and the slab. Atoms count as bonded within 1.22 times the sum of their covalent radii plus 0.1 Å, and hollows of different stacking aren't told apart. Wavenumbers are with the slab held still, so by the reduced mass the stretch of a bond to one of its atoms is too low, by up to about half where that atom is much the lighter.", "search": "The learned potential PET-MAD relaxed 112 starts, which were made by docking it at random sites. It then tried 64 changes to the lowest. Another learned potential relaxed 144 more starts. DFT relaxed 5 of the proposed structures.", "known_errors": ["Against 9 binding energies of H, O and small molecules on Ru, Rh and Ir, derived from measurements, the mean absolute error was 0.33 eV (29% of the mean size) in rev-vdW-DF2, 0.49 (43%) in r²SCAN+rVV10, 0.33 (29%) in optB88-vdW and 0.29 (25%) in RPBE. In rev-vdW-DF2, all of them were too strong. RPBE's error is mostly that of NH₃ and two alkanes, which it binds too weakly or not at all. In rev-vdW-DF2, 7 differences between them of over 0.2 eV (0.61 on average) were 25% off, and 100% had the right sign. So rev-vdW-DF2 missed our pass mark (0.2 eV and 25%, with differences under 50% off and 85% right in sign). Trends between faces are barely tested. No measured case had a halogen, a precursor or a large ligand, or was on Mo or a compound.", "A random 75 early fragments were searched again, about three times as hard and from another seed. In rev-vdW-DF2 that found a state over 0.1 eV lower (3% of a mean formation energy) in 6 of them, by at most 0.8 eV. The larger ones among them had had about 50 to 65 starts on PET-MAD, where later ones have 112."], "formation_energy_eV": {"reaction": "2 CH4(g) + 2 H2O(g) → CH2C(O)O* + 5 H2(g)", "rev-vdW-DF2": 2.35, "r²SCAN+rVV10": 2.38, "optB88-vdW": 2.27, "RPBE": 3.88, "range": "1.61 eV, 59% of their mean size (0.11 eV without RPBE)", "signs": "agree"}, "in_rev-vdW-DF2": {"bonded": "C to 1 Co (×2); O to 2 Co; O to 1 Co", "bonds_to_the_slab_Å": {"C1–Co(s)": [2.14], "C4–Co(s)": [2.04], "O5–Co(s)": [2.01, 2.09], "O6–Co(s)": [2.01]}, "own_bonds_Å": {"C1–H2": 1.11, "C1–H3": 1.1, "C1–C4": 1.46, "C4–O5": 1.35, "C4–O6": 1.3}, "bader_charge_e": -1.09, "bader_charges_e": {"C1": -0.24, "H2": 0.04, "H3": 0.06, "C4": 1.2, "O5": -1.06, "O6": -1.09}, "work_function_eV": {"clean": 5.21, "with_it": 5.07}, "d_band_centre_of_the_bonded_atoms_when_clean_eV": -1.39, "moment_of_the_cell_μB": {"clean": 106.89, "with_it": 106.75}, "largest_move_of_a_slab_atom_Å": 0.18, "wavenumbers_cm-1": "82 103 172 246 277 304 467 581 621 690 853 910 978 1166 1277 1363 2901 3019", "poses_and_their_eV_above_it_on_the_structures_mesh": [["C to 1 Co (×2); O to 2 Co; O to 1 Co", 0.0], ["C to 1 Co (×2); O to 1 Co; O to 2 Co", 0.01], ["C to 1 Co; O to 1 Co (×2)", 0.07], ["C to 1 Co; O to 1 Co (×2)", 0.1]], "structure_Å": "C1 0.00 0.00 1.85; H2 0.90 -0.55 2.18; H3 -0.92 -0.37 2.32; C4 0.15 1.45 1.83; O5 1.39 1.96 1.63; O6 -0.86 2.26 1.94; Co(s) -0.14 0.88 -0.10; Co(s) 2.43 1.01 0.09; Co(s) 1.21 3.19 0.05; Co(s) -1.31 3.12 0.17"}, "run_times": ["a search for a fragment's poses with the learned potential PET-MAD (70 atoms): 382 s on 16 vCPUs (AMD EPYC).", "relaxations with a learned potential, and not DFT (70 atoms): 22 s on one shared H100.", "rev-vdW-DF2 relaxation of a slab, 6 runs (64 to 70 atoms): 82 to 672 s each on 16 vCPUs (AMD EPYC, Intel Xeon).", "rev-vdW-DF2 single point on a slab, with a search for lower electronic states, 4 runs (64 to 70 atoms): 136 to 349 s each on 16 vCPUs (AMD EPYC, Intel Xeon).", "r²SCAN+rVV10 single point on a slab, with a search for lower electronic states, 2 runs (64 to 70 atoms): 241 to 403 s each on 16 vCPUs (AMD EPYC).", "optB88-vdW single point on a slab, with a search for lower electronic states, 2 runs (64 to 70 atoms): 268 to 277 s each on 16 vCPUs (Intel Xeon).", "RPBE single point on a slab, with a search for lower electronic states, 2 runs (64 to 70 atoms): 124 to 329 s each on 16 vCPUs (AMD EPYC, Intel Xeon).", "rev-vdW-DF2 force constants of an adsorbate by finite differences in the DFT code (70 atoms): 740 s on 16 vCPUs (AMD EPYC)."]}